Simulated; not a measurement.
{"formula": "KSn", "space_group": "I4_1/acd", "property": "elastic stiffness", "method": {"name": "r²SCAN, from the stresses under strains of about 1% with the atoms relaxed, at 0 K", "program": "dft", "known_error": "In our tests of r²SCAN on semiconductors and insulators without moments, the bulk modulus was typically 6% from the measured one (167 crystals), and the shear modulus 4%, mostly too high (57)."}, "notes": ["The constants are the independent ones, in Voigt's notation, with x along a and y in the plane of a and b.", "The first three moduli are a polycrystal's, as Hill's means of Reuss's and Voigt's bounds, and they give the sound speeds and the Debye temperature. The hydrostatic bulk modulus is a single crystal's, in the limit of zero pressure. The minimum conductivity is Cahill's estimate of what vibrations alone would carry in the same solid fully disordered, at high temperature, and isn't the crystal's.", "An elastically stable crystal can still have unstable vibrations.", "The values leave out spin–orbit coupling."], "structure": {"origin_choice": 2, "cell": {"a": 11.439, "c": 18.75}, "sites": [["K", "16e", 0.1367, 0, 0.25], ["K", "16f", 0.123, 0.373, 0.125], ["Sn", "32g", 0.0656, 0.1381, 0.4307]], "relaxed_in": "r²SCAN", "starting_structure": "a measured one from the Crystallography Open Database"}, "values": {"bulk_modulus_GPa": 14.5, "shear_modulus_GPa": 9.2, "young_modulus_GPa": 22.8, "poisson_ratio": 0.24, "elastically_stable": true, "elastic_constants_GPa": {"C11": 24.0, "C12": 9.3, "C13": 9.0, "C33": 28.4, "C44": 9.9, "C66": 10.2}, "density_g_per_cm3": 3.42, "hydrostatic_bulk_modulus_GPa": 14.5, "bulk_modulus_bounds_GPa": [14.5, 14.5], "shear_modulus_bounds_GPa": [9.1, 9.3], "universal_anisotropy_index": 0.08, "bulk_over_shear_modulus": 1.58, "young_moduli_along_x_y_z_GPa": [19.2, 19.2, 23.5], "linear_compressibilities_along_x_y_z_per_TPa": [24.8, 24.8, 19.5], "longitudinal_sound_speed_km_per_s": 2.8, "transverse_sound_speed_km_per_s": 1.64, "mean_sound_speed_km_per_s": 1.82, "debye_temperature_K": 161, "minimum_lattice_thermal_conductivity_W_per_m_K": 0.3}, "ground_state": {"method": "r²SCAN", "program": "dft", "energy_above_hull_meV_per_atom": 0, "magnetic_order": "none"}, "notes_on_the_results": {"notes": ["The remaining notes are on the crystal's structure and ground state.", "At its size, the gap in r²SCAN is typically 20 to 40% too narrow, by our tests, and can be under half the real one."]}, "run_times": {"this_property": ["r²SCAN relaxation in a fixed cell for the elastic constants, 5 runs (32 atoms, 16 k-points): from 15 s (3 steps) to 58 s (4 steps) on 16 vCPUs, summing to 2.5 min."]}}